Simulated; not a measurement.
{"property": "binding of a point defect to a dislocation", "host": "GaAs", "host_structure": "zinc-blende", "dislocation": "Lomer edge dislocation", "burgers_vector": "1/2⟨110⟩, 4.01 Å long", "line": "⟨110⟩", "glide_plane": "{001}", "core": "As core", "form": "5/7 ring (rings as seen along the line)", "defect": "Mn in place of Ga", "series": ["Substitutes for Ga, and its vacancy, at the Lomer edge dislocation (As core) in GaAs, by defect", "Mn in place of Ga at the dislocations of GaAs, by dislocation"], "definition": "The defect's energy in the perfect crystal less that at its best place found at the core, each over the same cell without it, so that a positive value means attraction. The defect is defined by the atoms added and removed, and may take any shape. The main value has the Fermi level 47% of the way up each method's own gap, which is about as near to the middle as the clean cores stay neutral in HSE06, and on each side the charge that HSE06 makes stable there, among those found. The cores' own bands keep their filling.", "cell": "A periodic cell of 560 atoms, 16.0 Å long along the line, has two straight dislocations of opposite sign. Each lies 20 Å from the nearest other, and the cell was strained to cancel its mean stress, except along the line. The two cores are chemically unlike, and can carry opposite charges, which shifts each one's electrostatic potential. One dislocation takes the defect.", "method": "Plane-wave PAW DFT in our DFT code, at 0 K, with no vibrations or spin–orbit coupling. Every run has a cutoff of 330 eV (the middle of its fade, and below the program's default for many elements), with our DFT code's larger frozen core for As, and Gaussian smearing of 0.01 eV. r²SCAN relaxed the structures, at its own lattice. The values in HSE06 and a dielectric-dependent r²SCAN hybrid (8.6% exact exchange, which is 1/ε∞ in r²SCAN) are single points on those. Each supercell's energy follows our DFT code's search for lower electronic states, magnetic ones included. The reference is a perfect supercell of 576 atoms with the same length along the line. Forces are under 0.02 eV/Å, at the k-point (¼, ¼, ¼). Charged cells have Kumagai and Oba's correction, with r²SCAN's static permittivity (a mean of 13.7), and the two cells are aligned by the potential at the atoms farthest from the cores. A charge counts only where our own test finds its carriers bound to the defect, and not spread through the cell or along a core. A carrier that only a hybrid's own relaxation would trap is missed.", "search": "At the core the learned potential PET-OMat made 56 relaxations, from unlike sites and from random leaps. At each charge of the main search another learned potential relaxed 36 starts. DFT relaxed 9 structures: the lowest of those and some sites picked for their strain or bonding, and at other charges its own lowest. The perfect crystal was searched likewise, with 6 in DFT.", "known_errors": "This kind of calculation missed its small check against measurements. In Si, r²SCAN binds neutral O 44% and neutral B 90% more strongly than measured, and neutral Au 53% more weakly, though measurements average over sites. A weaker check of sites, mostly against images of nitride alloys, passed with 9 of 10: in eight cases in GaN, AlN and diamond (four from one experiment) r²SCAN puts the solute on the observed side of the core, as its size alone would, and in GaN it picks the dislocation that gathers more Al, but not the one that gathers more Mg. Binding energies in other hosts, and the charge levels, are unchecked. In 15 repeats, a cell with 1.8 times the atoms changed r²SCAN's binding by 0.025 eV (3%) on average, and by up to 0.08 eV (20%) for a charged dopant in GaAs. In 5, a longer line changed it by 0.016 eV (1%) on average. In 29 random cases, two searches from different seeds, one twice as wide and neither with exchanges of atoms, gave main values within 0.05 eV in 25. For a vacancy and an interstitial in SiC they differed by 0.6 and 0.7 eV (19 and 66%). In 6 cases the energy at some charge differed by over 0.1 eV, so the other charges and the levels are less sure. On 67 bindings in 14 semiconductors, r²SCAN in VASP differed by 0.024 eV (2%) on average, and at most by 0.18 eV (43%), for Cu in InP. That leaves out five in which VASP ended in another spin state, and those in which it gave no value. In 58 tests of r²SCAN, PBEsol and RPBE on small cells, these settings gave forces within 0.5% of those at 600 eV with the default cores.", "doubts": ["A charged defect's binding here includes the electrostatic potential of a charged line, which depends on the distance to the other core, and in a real crystal on its screening.", "Some of these results are doubtful; see the notes after them."], "charge": {"at_the_core": -1, "in_the_perfect_crystal": -1}, "binding_energy_eV": {"r²SCAN": 1.03, "HSE06": 1.13, "dielectric-dependent r²SCAN hybrid": 1.12}, "agreement": "All find attraction. They span 0.10 eV, or 9% of their mean size.", "by_charge": {"+2": {"r²SCAN at the core": "not calculated", "r²SCAN in the perfect crystal": "leaves holes in a band"}, "+1": {"r²SCAN at the core": "not calculated", "r²SCAN in the perfect crystal": "4 As at 2.47–2.48 Å, 3.0 μB"}, "0": {"r²SCAN at the core": "4 As at 2.40–2.47 Å, 4.0 μB, and metastable, as freeing carriers to a band gains 0.63 eV", "r²SCAN in the perfect crystal": "4 As at 2.48 Å, 4.0 μB"}, "−1": {"r²SCAN at the core": "4 As at 2.57–2.68 Å, 5.0 μB", "r²SCAN in the perfect crystal": "4 As at 2.49 Å, 5.0 μB", "binding_eV": {"r²SCAN": 1.03, "HSE06": 1.13}}, "−2": {"r²SCAN at the core": "not calculated", "r²SCAN in the perfect crystal": "leaves electrons in a band"}}, "charge_levels": {"about": "Transitions between the charges that count, in eV above the perfect crystal's valence edge, so with no shallow, hydrogen-like ones. HSE06 has only the charges that r²SCAN makes stable in or near its gap, at the core or in the crystal. The core's are given only within the window in which the clean core stays neutral, as judged by the clean array's bands and by opening a bond to trap two carriers.", "r²SCAN": {"crystal's_gap": 0.96, "in_the_perfect_crystal": {"0/−1": 0.11}, "window": [0.24, 0.37], "at_the_core": "none found", "binding_eV_with_the_Fermi_level_at_the_window's_ends": [1.03, 1.03]}, "HSE06": {"crystal's_gap": 1.36, "in_the_perfect_crystal": {"0/−1": 0.09}, "window": [0.28, 0.69], "at_the_core": "none found", "binding_eV_with_the_Fermi_level_at_the_window's_ends": [1.13, 1.13]}}, "by_place": {"about": "r²SCAN's binding at each unlike place that it relaxed, with the charge 0 there and in the perfect crystal. It leaves out 4 where the defect didn't hold that charge or the other dislocation changed, which may be lower. ", "columns": ["x from the core's middle (Å)", "y", "the clean site's volume (% over the crystal's)", "nearest atoms", "binding (eV)"], "rows": [[-1.9, 2.6, -6.4, "4 As at 2.40–2.47 Å", 0.29], [0.0, 5.6, -8.6, "4 As at 2.38–2.39 Å", 0.01]]}, "structures_in_r²SCAN": {"about": "Of the main states. Atoms are given in Å from the guest, with z along the line, and at the core y normal to {001}. The crystal's nearest neighbours are 2.45 Å apart. A Löwdin charge depends on its basis, and suits only a comparison of the two places.", "clean_core": {"period_ang": 4.01, "in_8.02_ang_of_line": {"rings_of_3_4_5_or_7_atoms": {"5": 4, "7": 4}, "atoms_without_their_four_usual_neighbours": {"As bonded to 1 As and 3 Ga": 4}}, "shortest_and_longest_bonds_ang": {"Ga–As": [2.36, 2.66], "As–As": [2.49, 2.49]}, "least_and_greatest_bond_angle_deg": [93, 127]}, "at_the_core": {"ang_from_the_core's_middle": 3.2, "side": "away from the extra half-plane (stretched)", "clean_site's_Voronoi_volume_percent_over_the_crystal's": 18.9, "clean_site's_neighbours": {"As": 4}, "electron's_potential_energy_at_the_clean_site_over_the_far_atoms'_eV": -0.63, "nearest_atoms": "4 As at 2.57–2.68 Å", "ang_off_its_site": 0.13, "host_atoms_that_moved_over_0.3_bonds": 0, "Lowdin_charge_e": 1.1, "moment_added_to_the_cell_muB": 5.0, "guest's_Hirshfeld_moment_muB": 4.53, "charge_correction_eV": 0.04, "atoms": ["Mn 0.00 0.00 0.00", "As 0.00 -1.64 1.97", "As -0.01 -1.64 -1.98", "As 2.37 1.24 -0.01", "As -2.38 1.24 0.00", "Ga -0.01 -0.18 3.98", "Ga 0.00 -0.19 -3.98", "Ga 2.02 -3.14 2.01", "Ga 2.02 -3.14 -2.02", "Ga -2.03 -3.14 2.01", "Ga -2.03 -3.14 -2.02", "Ga 2.75 2.62 1.98", "Ga 2.75 2.62 -2.00", "Ga -2.77 2.62 1.98", "Ga -2.76 2.62 -1.99", "Ga 4.32 -0.26 -0.01", "Ga -4.33 -0.26 0.00"]}, "in_the_perfect_crystal": {"nearest_atoms": "4 As at 2.49 Å", "ang_off_its_site": 0.01, "host_atoms_that_moved_over_0.3_bonds": 0, "Lowdin_charge_e": 1.06, "moment_added_to_the_cell_muB": 5.0, "guest's_Hirshfeld_moment_muB": 4.35, "charge_correction_eV": 0.05, "atoms": ["Mn 0.00 0.00 0.00", "As 1.18 -0.83 2.03", "As 1.18 -0.83 -2.03", "As 0.01 2.49 0.00", "As -2.35 -0.84 0.00", "Ga 0.03 -0.02 -4.00", "Ga 0.03 -0.02 4.00", "Ga -1.14 3.29 -1.98", "Ga -3.48 -0.02 -1.98", "Ga -1.14 3.29 1.99", "Ga -3.48 -0.02 1.99", "Ga 2.30 3.29 0.00", "Ga -2.34 -3.26 0.00", "Ga 3.46 -0.02 2.03", "Ga 1.18 -3.26 2.03", "Ga 3.47 -0.02 -2.02", "Ga 1.18 -3.26 -2.02"]}}, "notes_on_the_results": {"doubts": ["In r²SCAN the clean cell would itself take up charge at that Fermi level, so the neutral line isn't the true reference there.", "So whatever happens over about 5 Å from a core may owe more to the cell than to a lone dislocation."]}, "run_times": ["r²SCAN relaxation of the host alone in the dipole's cell, with a search for lower electronic states, in our DFT code (560 atoms): 49 s on one H200.", "a search of a defect's sites and shapes, with the learned potential PET-OMat, 2 runs (560 to 576 atoms): 163 to 188 s each on 16 vCPUs (Intel Xeon).", "r²SCAN relaxation of the defect in the dipole's cell, with a search for lower electronic states, in our DFT code, 9 runs (560 atoms): 104 to 142 s each on one H100.", "relaxations with a learned potential, and not DFT, 9 runs (560 to 576 atoms): 3 to 8 s each on one shared H100.", "HSE06 single point of the defect in the dipole's cell, with a search for lower electronic states, in our DFT code (560 atoms): 203 s on one H100.", "HSE06 single point of the host alone in the dipole's cell, with a search for lower electronic states, in our DFT code (560 atoms): 83 s on one H200.", "r²SCAN relaxation of carriers that the clean core traps, in the dipole's cell, with a search for lower electronic states, in our DFT code (560 atoms): 52 s on one H100.", "r²SCAN relaxation of carriers that the clean core traps, in the dipole's cell, with a search for lower electronic states, in our DFT code (560 atoms): 59 s on one H200.", "dielectric-dependent r²SCAN hybrid single point of the defect in the dipole's cell, with a search for lower electronic states, in our DFT code (560 atoms): 249 s on one H100.", "dielectric-dependent r²SCAN hybrid single point of the host alone in the dipole's cell, with a search for lower electronic states, in our DFT code (560 atoms): 116 s on one H200.", "r²SCAN relaxation of the host alone in the perfect supercell, with a search for lower electronic states, in our DFT code (576 atoms): 41 s on one H100.", "r²SCAN relaxation of the defect in the perfect supercell, with a search for lower electronic states, in our DFT code, 6 runs (576 atoms): 81 to 138 s each on one H100.", "HSE06 single point of the defect in the perfect supercell, with a search for lower electronic states, in our DFT code, 3 runs (576 atoms): 234 to 544 s each on one H100.", "HSE06 single point of the host alone in the perfect supercell, with a search for lower electronic states, in our DFT code (576 atoms): 87 s on one H200.", "dielectric-dependent r²SCAN hybrid single point of the defect in the perfect supercell, with a search for lower electronic states, in our DFT code (576 atoms): 237 s on one H100.", "dielectric-dependent r²SCAN hybrid single point of the host alone in the perfect supercell, with a search for lower electronic states, in our DFT code (576 atoms): 114 s on one H200."]}